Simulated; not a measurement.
{"material": "amorphous SiO₂/largely crystalline HfO₂ with an oxide layer of 75% Sc and 25% Al", "family": "dipole layers between amorphous silica and largely crystalline hafnia", "design": {"dopant": "Sc", "codopant": "Al", "share": 25}, "added_cations_1e14_per_cm2": {"Al": 1.81, "Sc": 5.44}, "method": "Learned potentials made this structure. NEP89 quenched the two films, and PET-MAD relaxed them, and then, with every mass set to 25 u, melted the middle of the stack at 5000 K, held it at 3200 K for 4.5 ps, cooled it to 1400 K in 9 ps and then to 100 K, and relaxed it. r²SCAN at 500 eV (PAW, Γ point, dipole correction) then relaxed it for up to 12 steps, towards 0.12 eV/Å. Atoms tagged 0 stayed where the potentials put them, and those tagged 2 moved as one body. The undoped stacks' and crystalline oxides' values were calculated beforehand in the DFT code, with the same PAW files. A threshold shift is the vacuum step of a blank, which is the same stack with a layer of HfO₂, less this stack's.", "check_against_measurements": "This method missed its check: for six elements, differences between mean shifts were 0.32 V off, where 0.25 was allowed and predicting no change gives 0.44. That supports a large change's direction, and not its size. The other quantities are unchecked. Measured with Al alone, in other stacks: +40 mV for each 10¹⁴/cm² (Suarez-Segovia et al., IEEE Electron Device Letters), and +0.12 V for 0.56 nm of its oxide (Zheng et al., IEEE Transactions on Electron Devices, 2022). Measured with Sc alone, in other stacks: −0.05 V for a whole film of its oxide, with fixed charge taken out (Adachi et al., ECS Transactions 11(4), 157, 2007).", "limits": "There is no silicon channel, gate metal or fixed charge, and the layer was put at the interface by hand. The potentials have no explicit long-range electrostatics. PET-MAD's energies favour large dipoles more than r²SCAN's do, so it probably exaggerates differences between layers. The slab's free faces can set its gap. The melt's height is fixed by an assumed volume for each oxide, which the added thickness mostly repeats.", "note": "This is one small glass. Its step scatters from glass to glass by 0.6 to 1.2 V, depending on the layer, so only the mean of many is a prediction. A state's shares are as the DFT code divides it among the atoms, and another division would give other shares.", "zero_of_the_shifts": "The blank only adds HfO₂ to HfO₂, which should shift nothing, yet its vacuum step lies 0.26 ± 0.05 V from that of the stack with no layer, for an unknown cause. So the zero of these shifts is unsure by about that much, and those from the blank were mostly more negative than the measured ones. This layer's mean shift is negative from the blank and positive from the stack with no layer, so the calculation doesn't show which way it moves a threshold.", "threshold_shift_of_all_cells_V": {"mean": -0.063, "standard_error": 0.067, "cells": 127, "mean_from_the_stack_with_no_layer": 0.198}, "r2SCAN": {"vacuum_step_hafnia_less_silica_eV": -2.795, "slab_gap_eV": 3.345, "highest_filled_state_shares": {"Si": 0.03, "O": 0.95, "Hf": 0.0, "Sc": 0.0, "Al": 0.01}, "lowest_empty_state_shares": {"Si": 0.0, "O": 0.4, "Hf": 0.58, "Sc": 0.02, "Al": 0.0}, "threshold_shift_V": 0.712, "largest_force_left_eV_per_angstrom": 0.103, "dopants": {"Al": {"effective_coordination_number": 3.95, "oxygen_bond_angstrom": 1.787, "share_of_its_oxygens_on_Si": 0.75, "share_of_its_oxygens_on_Hf": 0.25}, "Sc": {"effective_coordination_number": 4.6, "oxygen_bond_angstrom": 2.039, "share_of_its_oxygens_on_Si": 0.67, "share_of_its_oxygens_on_Hf": 0.5}}, "Si_O_Si_bridges": 39, "oxygens_on_one_Si": 19, "O_O_bonds": 0}, "structure_from_the_learned_potentials": {"cell_angstrom": [10.5, 10.5, 29.0], "elements": "Si Si Si O O Si O Si O O O O O Si O Si O Si O O O Si O O Si O O O O O Si Si Si O Si Si O Si O O O O Si O Si O O O O O Si Si O O O Si Si O O O Si O O Si O O O O O O O O Hf O O O Hf O O O O O O O O O O O Hf Hf O O O O Hf O Hf Hf Hf Hf Hf O O O O Hf O Hf O Hf Hf O O O O Hf O O Hf O Hf Hf Hf O O Hf Hf O Hf Hf O O O O Hf O O O O O O O O O O Sc O Sc O Sc O Sc Al O O Sc O O O Al O O Sc O", "tags": "10000010011110101010001000001111110011000001101000111111111011110110100012221221221222211111122111212121121212221121112221122111221221211122122111111111111111111111", "positions_angstrom": [[4.072, 4.336, 14.454], [4.351, 6.326, 8.988], [2.448, 8.462, 8.139], [2.838, 4.144, 6.299], [7.627, 9.33, 5.441], [5.653, 1.527, 7.888], [5.072, 0.857, 9.216], [7.677, 0.293, 6.136], [6.146, 0.677, 6.569], [7.824, 3.422, 17.023], [8.063, 5.866, 15.12], [3.992, 6.212, 10.582], [0.792, 2.936, 14.569], [7.079, 5.138, 6.242], [5.602, 0.493, 12.898], [1.261, 4.443, 6.549], [0.91, 2.195, 9.703], [0.442, 7.311, 6.49], [4.565, 9.438, 10.876], [1.574, 8.473, 6.756], [0.241, 3.421, 5.748], [9.214, 2.897, 6.064], [4.97, 5.787, 14.827], [8.537, 1.519, 5.405], [8.112, 7.9, 6.071], [5.745, 7.101, 8.83], [7.882, 7.853, 7.692], [10.353, 6.924, 7.941], [10.491, 4.525, 10.524], [8.144, 9.554, 11.382], [10.48, 7.809, 9.338], [9.291, 10.186, 10.497], [0.153, 5.771, 11.549], [10.196, 7.093, 10.75], [7.291, 6.694, 8.681], [4.309, 4.074, 6.978], [3.765, 4.825, 12.88], [5.045, 9.575, 12.402], [3.362, 9.729, 8.487], [4.557, 2.524, 7.29], [8.149, 4.062, 5.68], [8.451, 0.153, 7.554], [8.473, 1.536, 8.422], [9.623, 9.154, 9.288], [3.918, 10.44, 9.807], [7.405, 5.312, 7.833], [1.52, 8.293, 9.438], [3.285, 7.091, 8.053], [7.002, 2.208, 8.492], [9.685, 7.836, 5.637], [1.867, 1.948, 13.829], [8.015, 2.248, 15.832], [7.716, 6.876, 10.252], [1.712, 6.028, 11.955], [6.756, 1.197, 15.703], [8.128, 7.487, 14.858], [1.29, 1.203, 10.933], [8.88, 1.139, 9.909], [0.231, 0.022, 11.208], [4.376, 4.826, 8.412], [3.039, 5.245, 11.478], [2.551, 4.074, 10.443], [3.148, 4.475, 15.867], [1.131, 3.795, 9.658], [0.984, 4.418, 8.169], [2.77, 0.689, 10.612], [1.425, 2.045, 12.297], [9.368, 2.627, 7.662], [5.957, 8.212, 12.568], [7.318, 6.586, 5.507], [1.026, 5.926, 5.911], [5.529, 4.662, 6.052], [1.51, 9.861, 19.535], [3.839, 6.366, 21.772], [6.326, 1.12, 23.532], [3.839, 9.865, 21.774], [6.55, 2.89, 19.461], [6.368, 6.366, 21.575], [1.121, 6.362, 21.596], [5.207, 4.644, 19.89], [6.325, 4.617, 23.529], [3.526, 1.112, 23.592], [5.267, 1.026, 19.818], [8.766, 8.114, 23.595], [1.08, 4.612, 23.552], [6.326, 8.122, 23.525], [9.095, 2.859, 21.78], [5.589, 9.776, 17.75], [6.663, 9.801, 19.476], [3.95, 8.19, 18.02], [5.284, 8.05, 19.712], [10.354, 4.702, 16.272], [8.238, 3.024, 14.469], [6.368, 9.873, 21.571], [2.377, 6.363, 23.175], [4.12, 0.713, 15.954], [1.51, 6.408, 19.525], [9.42, 4.736, 18.108], [10.213, 1.111, 22.075], [9.484, 0.946, 18.249], [7.618, 9.864, 23.16], [2.6, 8.147, 19.688], [1.122, 9.864, 21.594], [8.915, 8.337, 16.036], [2.991, 6.398, 17.988], [2.377, 2.861, 23.175], [3.861, 9.254, 13.545], [10.21, 4.61, 22.078], [7.809, 8.041, 19.674], [7.618, 6.364, 23.162], [2.377, 9.863, 23.176], [9.095, 9.862, 21.778], [0.04, 8.134, 19.967], [2.54, 4.564, 19.629], [6.37, 2.862, 21.572], [1.424, 2.825, 19.547], [5.242, 2.889, 17.918], [7.804, 1.305, 19.368], [7.618, 2.86, 23.161], [3.526, 8.113, 23.591], [4.957, 4.615, 22.056], [3.94, 4.586, 18.117], [6.684, 6.276, 19.39], [1.123, 2.857, 21.593], [3.841, 2.864, 21.776], [9.335, 8.042, 18.223], [4.032, 1.12, 18.052], [2.704, 2.792, 17.799], [4.956, 8.117, 22.054], [4.958, 1.115, 22.055], [2.6, 1.151, 19.663], [1.082, 8.114, 23.552], [8.764, 4.61, 23.593], [0.076, 1.101, 19.986], [10.211, 8.113, 22.077], [0.009, 4.615, 19.892], [0.162, 9.814, 18.03], [8.149, 9.809, 18.026], [1.082, 1.115, 23.552], [8.768, 1.11, 23.594], [9.133, 1.17, 16.29], [9.096, 6.363, 21.783], [3.524, 4.615, 23.59], [2.906, 9.896, 17.96], [7.788, 4.472, 19.516], [5.166, 1.61, 14.455], [3.687, 8.413, 15.936], [9.6, 4.417, 14.413], [1.9, 0.474, 14.49], [1.402, 3.51, 16.317], [5.566, 5.88, 17.648], [7.24, 9.813, 16.268], [7.633, 7.932, 11.743], [3.353, 2.657, 14.056], [9.827, 5.434, 12.849], [4.891, 7.649, 14.397], [8.426, 7.719, 13.326], [6.613, 8.151, 15.275], [0.164, 6.464, 18.062], [3.183, 9.942, 15.105], [5.506, 3.538, 14.843], [0.054, 2.787, 18.009], [6.514, 4.98, 15.971], [8.142, 6.334, 17.887]]}, "structure_after_r2SCAN": {"cell_angstrom": [10.5, 10.5, 29.0], "elements": "Si Si Si O O Si O Si O O O O O Si O Si O Si O O O Si O O Si O O O O O Si Si Si O Si Si O Si O O O O Si O Si O O O O O Si Si O O O Si Si O O O Si O O Si O O O O O O O O Hf O O O Hf O O O O O O O O O O O Hf Hf O O O O Hf O Hf Hf Hf Hf Hf O O O O Hf O Hf O Hf Hf O O O O Hf O O Hf O Hf Hf Hf O O Hf Hf O Hf Hf O O O O Hf O O O O O O O O O O Sc O Sc O Sc O Sc Al O O Sc O O O Al O O Sc O", "tags": "10000010011110101010001000001111110011000001101000111111111011110110100012221221221222211111122111212121121212221121112221122111221221211122122111111111111111111111", "positions_angstrom": [[4.096, 4.056, 14.346], [4.351, 6.326, 8.988], [2.448, 8.462, 8.139], [2.838, 4.144, 6.299], [7.627, 9.33, 5.441], [5.653, 1.527, 7.888], [5.092, 0.851, 9.227], [7.677, 0.293, 6.136], [6.146, 0.677, 6.569], [7.827, 2.944, 16.983], [8.109, 5.515, 14.889], [4.034, 6.145, 10.589], [0.737, 2.502, 14.492], [7.079, 5.138, 6.242], [5.648, 0.249, 12.775], [1.261, 4.443, 6.549], [1.028, 2.081, 9.569], [0.442, 7.311, 6.49], [4.652, 9.264, 10.733], [1.574, 8.473, 6.756], [0.241, 3.421, 5.748], [9.214, 2.897, 6.064], [5.044, 5.476, 14.725], [8.537, 1.519, 5.405], [8.112, 7.9, 6.071], [5.745, 7.101, 8.83], [7.882, 7.853, 7.692], [10.353, 6.924, 7.941], [10.555, 4.366, 10.54], [8.203, 9.504, 11.42], [10.497, 7.759, 9.348], [9.307, 10.147, 10.482], [0.226, 5.644, 11.526], [10.253, 6.965, 10.732], [7.291, 6.694, 8.681], [4.309, 4.074, 6.978], [3.79, 4.585, 12.794], [5.119, 9.332, 12.261], [3.362, 9.729, 8.487], [4.557, 2.524, 7.29], [8.149, 4.062, 5.68], [8.451, 0.153, 7.554], [8.473, 1.536, 8.422], [9.594, 9.076, 9.303], [3.981, 10.376, 9.796], [7.405, 5.312, 7.833], [1.521, 8.29, 9.44], [3.285, 7.091, 8.053], [7.002, 2.208, 8.492], [9.685, 7.836, 5.637], [1.869, 1.649, 13.668], [7.969, 1.846, 15.721], [7.778, 6.813, 10.219], [1.787, 5.908, 11.909], [6.69, 0.831, 15.585], [8.218, 7.133, 14.693], [1.355, 1.11, 10.83], [8.888, 1.107, 9.907], [0.282, -0.047, 11.124], [4.376, 4.826, 8.412], [3.092, 5.108, 11.412], [2.611, 3.969, 10.356], [3.175, 4.171, 15.754], [1.177, 3.698, 9.6], [0.984, 4.418, 8.169], [2.858, 0.568, 10.693], [1.41, 1.994, 12.176], [9.368, 2.627, 7.662], [6.056, 8.0, 12.44], [7.318, 6.586, 5.507], [1.026, 5.926, 5.911], [5.529, 4.662, 6.052], [1.578, 9.394, 19.317], [3.958, 5.884, 21.565], [6.445, 0.638, 23.324], [3.958, 9.384, 21.567], [6.644, 2.442, 19.225], [6.487, 5.884, 21.367], [1.24, 5.88, 21.388], [5.291, 4.177, 19.693], [6.444, 4.135, 23.322], [3.645, 0.63, 23.385], [5.367, 0.553, 19.618], [8.884, 7.632, 23.388], [1.199, 4.131, 23.344], [6.445, 7.64, 23.317], [9.214, 2.377, 21.573], [5.651, 9.335, 17.529], [6.719, 9.332, 19.263], [4.016, 7.748, 17.795], [5.366, 7.597, 19.503], [10.323, 4.272, 16.107], [8.162, 2.728, 14.419], [6.486, 9.391, 21.363], [2.496, 5.881, 22.968], [4.082, 0.315, 15.783], [1.602, 5.961, 19.32], [9.465, 4.27, 17.962], [10.332, 0.629, 21.868], [9.551, 0.486, 18.045], [7.737, 9.382, 22.952], [2.692, 7.697, 19.486], [1.241, 9.382, 21.387], [9.02, 7.909, 15.897], [3.06, 5.961, 17.801], [2.496, 2.38, 22.967], [3.936, 8.94, 13.368], [10.329, 4.129, 21.87], [7.892, 7.566, 19.467], [7.737, 5.882, 22.954], [2.496, 9.381, 22.968], [9.214, 9.38, 21.571], [0.139, 7.679, 19.762], [2.612, 4.1, 19.416], [6.489, 2.38, 21.365], [1.497, 2.356, 19.332], [5.275, 2.425, 17.738], [7.903, 0.867, 19.176], [7.737, 2.378, 22.954], [3.644, 7.631, 23.384], [5.076, 4.134, 21.848], [4.003, 4.137, 17.915], [6.756, 5.82, 19.187], [1.242, 2.375, 21.386], [3.96, 2.382, 21.569], [9.399, 7.574, 18.01], [4.087, 0.672, 17.858], [2.745, 2.339, 17.584], [5.075, 7.635, 21.846], [5.077, 0.634, 21.848], [2.685, 0.692, 19.467], [1.2, 7.633, 23.345], [8.883, 4.128, 23.386], [0.161, 0.626, 19.774], [10.33, 7.632, 21.87], [0.098, 4.119, 19.708], [0.22, 9.355, 17.812], [8.212, 9.356, 17.857], [1.201, 0.633, 23.345], [8.887, 0.628, 23.386], [9.054, 0.69, 16.096], [9.214, 5.881, 21.576], [3.643, 4.133, 23.383], [2.958, 9.44, 17.763], [7.866, 4.042, 19.379], [5.122, 1.295, 14.331], [3.722, 8.03, 15.715], [9.626, 4.032, 14.24], [1.955, 0.128, 14.192], [1.436, 3.153, 16.161], [5.63, 5.43, 17.464], [7.333, 9.466, 16.081], [7.741, 7.843, 11.673], [3.327, 2.384, 13.96], [9.98, 5.275, 12.87], [4.974, 7.323, 14.195], [8.544, 7.507, 13.204], [6.7, 7.79, 15.124], [0.223, 5.984, 17.897], [3.178, 9.561, 14.888], [5.491, 3.209, 14.741], [0.108, 2.325, 17.794], [6.6, 4.618, 15.78], [8.194, 5.86, 17.665]]}, "run_times": ["melt and quench of 2 cells with the learned potential PET-MAD, 64 runs (164 atoms): 2,057 to 5,938 s each on 4 vCPUs (AMD EPYC, Intel Xeon).", "r²SCAN relaxation, 128 runs (164 atoms): 103 to 852 s each on 16 vCPUs (AMD EPYC, Intel Xeon).", "HSE06 single point, 4 runs (164 atoms): 403 to 654 s each on 16 vCPUs (AMD EPYC)."]}